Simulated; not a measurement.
{"formula": "C14H9Cl3N2", "space_group": "P-1", "property": "spin–orbit splittings at the band edges", "method": {"name": "r²SCAN with spin–orbit coupling", "program": "dft", "known_error": "In our tests on 11 semiconductors with no atom heavier than tellurium, r²SCAN's split-off energies were typically 5% under the measured ones (in Carrier and Wei, arXiv:cond-mat/0403409), while its gaps are usually too narrow, and its spin splittings have had only one test against measurement (Sakano et al., arXiv:1205.3005)."}, "notes": ["The bands, and so the gap, were made self-consistent with spin–orbit coupling, with no atom moved.", "The crystal has an inversion, which with time reversal keeps every level twofold, so no band's spins are split.", "Coordinates of k are in the reciprocal axes of the conventional cell.", "The remaining notes are on the crystal's structure and ground state.", "In a crystal of molecules, the gap in r²SCAN+rVV10 was typically 35 to 45% narrower than by G₀W₀ in our tests."], "structure": {"cell": {"a": 6.38, "b": 7.896, "c": 13.692, "alpha": 105.86, "beta": 93.66, "gamma": 108.61}, "sites": [["C", "2i", 0.0472, 0.2083, 0.1061], ["C", "2i", 0.0551, 0.724, 0.0723], ["C", "2i", 0.168, 0.2996, 0.9628], ["C", "2i", 0.1701, 0.3727, 0.8253], ["C", "2i", 0.1751, 0.8163, 0.9287], ["C", "2i", 0.222, 0.2657, 0.0541], ["C", "2i", 0.2298, 0.7822, 0.0197], ["C", "2i", 0.2423, 0.6861, 0.2294], ["C", "2i", 0.2482, 0.9543, 0.3827], ["C", "2i", 0.3124, 0.8406, 0.6253], ["C", "2i", 0.3572, 0.8788, 0.3063], ["C", "2i", 0.3557, 0.1298, 0.4547], ["C", "2i", 0.424, 0.7702, 0.5497], ["C", "2i", 0.4235, 0.0163, 0.6973], ["H", "2i", 0.0776, 0.8744, 0.387], ["H", "2i", 0.1414, 0.7599, 0.6278], ["H", "2i", 0.1832, 0.5809, 0.2685], ["H", "2i", 0.3035, 0.8608, 0.8837], ["H", "2i", 0.2725, 0.1874, 0.5148], ["H", "2i", 0.3583, 0.6463, 0.1805], ["H", "2i", 0.3369, 0.0726, 0.7565], ["H", "2i", 0.3925, 0.287, 0.084], ["H", "2i", 0.3999, 0.7972, 0.047], ["N", "2i", 0.0491, 0.6749, 0.1617], ["N", "2i", 0.3061, 0.3597, 0.8961], ["Cl", "2i", 0.1104, 0.1659, 0.221], ["Cl", "2i", 0.2581, 0.4525, 0.7257], ["Cl", "2i", 0.2834, 0.5546, 0.4568]], "relaxed_in": "r²SCAN+rVV10", "starting_structure": "a measured one from the Crystallography Open Database"}, "values": {"r²SCAN_gap_without_the_coupling_eV": 3.67, "r²SCAN_gap_with_the_coupling_eV": 3.67, "valence_top_at": "near k = (0.33, 0, 0.17)", "conduction_bottom_at": "near k = (−0.38, 0.33, 0.29)", "valence_spin_splitting_meV": 0, "valence_spin_splitting_coefficient_α_eV_Å": 0, "conduction_spin_splitting_meV": 0, "conduction_spin_splitting_coefficient_α_eV_Å": 0}, "ground_state": {"method": "r²SCAN+rVV10", "program": "dft", "energy_above_hull_meV_per_atom": 308, "magnetic_order": "none"}, "notes_on_the_results": {"notes": ["Without the coupling, neither edge is a threefold level that lies clear of the other bands, so no split-off energy is given.", "The remaining notes are on the crystal's structure and ground state.", "Its volume ends 6% smaller than in the measured structure from which it began. The calculation leaves out thermal and zero-point expansion."]}, "run_times": {"this_property": ["r²SCAN single point, 2 runs (56 atoms): 15 s (18 k-points) and 34 s (72 k-points) on 16 vCPUs (Intel Xeon).", "r²SCAN single point with band energies, 2 runs (56 atoms, 18 k-points): 12 s (bands at 45 k-points) and 34 s (bands at 88 k-points) on 16 vCPUs.", "r²SCAN+SOC single point with band energies (56 atoms, 18 k-points, with a search for the band edges over many further k-points): 20 s on 16 vCPUs (AMD EPYC).", "Together these used 31 vCPU-minutes."]}}